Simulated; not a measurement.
{"formula": "GdH3", "space_group": "P-3c1", "property": "magnetic ordering temperature, exchange couplings and magnons", "method": {"name": "r²SCAN fit to collinear orders' energies, with a classical Monte Carlo", "program": "The DFT code and UppASD 6.0.2", "known_error": "Our tests had too few crystals with such spins to give its error."}, "notes": ["These values belong to the calculated collinear order, which may well not be the real one, and another order would have others.", "The couplings are from the energies of collinear orders, with the relaxed crystal held. 22 runs were made, in cells of up to 48 atoms. The k-meshes have 45 to 125 points.", "The model leaves out anisotropy, which can hold a collinear order against a small gain.", "The Curie–Weiss temperature is much rougher than an ordering temperature, and can have the wrong sign where couplings compete.", "A coupling's neighbours are the number of such pairs that an atom of its first site has, on average.", "With the same couplings, quantum spins S would have mean-field and Curie–Weiss temperatures (S + 1)/S times as large as these classical ones.", "The model leaves out the spins' dipolar energy, which matters where they order at a few kelvin.", "The remaining notes are on the crystal's structure and ground state.", "r²SCAN can choose the wrong magnetic order, or give one to a crystal that really has none."], "caution": "Some of these results are doubtful; see the notes after them.", "structure": {"cell": {"a": 6.432, "c": 6.694}, "sites": [["Gd", "6f", 0.3366, 0, 0.25], ["H", "2a", 0, 0, 0.25], ["H", "4d", "1/3", "2/3", 0.1893], ["H", "12g", 0.0278, 0.3498, 0.908]], "relaxed_in": "r²SCAN", "starting_structure": "a measured one from the Crystallography Open Database"}, "values": {"neel_temperature_K": null, "mean_field_temperature_K": null, "curie_weiss_temperature_K": -13, "model_keeps_the_order": false, "magnon_bandwidth_meV": null, "mean_spins_with_what_they_induce_μB": {"Gd": 7.0}, "chief_couplings": [{"pair": "Gd–Gd", "distance_Å": 3.7, "neighbours": 4, "spins": "parallel", "J_meV": -0.3}, {"pair": "Gd–Gd", "distance_Å": 3.75, "neighbours": 2, "spins": "parallel", "J_meV": -0.09}, {"pair": "Gd–Gd", "distance_Å": 3.95, "neighbours": 2, "spins": "opposed", "J_meV": -0.43}, {"pair": "Gd–Gd", "distance_Å": 3.99, "neighbours": 4, "spins": "opposed", "J_meV": -0.4}, {"pair": "Gd–Gd", "distance_Å": 6.43, "neighbours": 2, "spins": "parallel", "J_meV": 0.18}, {"pair": "Gd–Gd", "distance_Å": 6.69, "neighbours": 2, "spins": "parallel", "J_meV": -0.06}, {"pair": "Gd–Gd", "distance_Å": 7.39, "neighbours": 2, "spins": "parallel", "J_meV": 0.06}]}, "measured": ["The measured magnetic order is antiferromagnetic (quoted by Tereshina et al., Scientific Reports, 2016).", "A real order can be non-collinear, or repeat over a longer distance than any of the few arrangements that are calculated.", "Measured: Curie-Weiss temperature -3 K (polycrystal, inverse susceptibility)."], "ground_state": {"method": "r²SCAN", "program": "dft", "energy_above_hull_meV_per_atom": 0, "magnetic_order": "antiferromagnetic", "kind_of_order_is_decided_in_this_method": false}, "notes_on_the_results": {"notes": ["They are fitted to E = −Σ J e·e over pairs of unit vectors, so a positive J favours parallel spins. There are 14 couplings, out to 7.4 Å, which take in those of longer bonds. Of the couplings, 7 are too small to tell from none, and taken as none. The fit misses the energies by 0.04 meV per spin, where those energies span 2.6 meV per spin. With only 7 of the couplings it misses by 0.06, so the others may be standing in for something else, and the results are rough.", "All of one atom's couplings add up to: Gd +1.45 meV. In such a sum each counts as positive where it favours this order. In the model, parallel spins lie 2.5 meV per spin above this order, with the structure held.", "Cooled in UppASD, the model ends in a spiral or canted state, 0.10 meV per spin below this order. That gain is 11.6% of the cooled state's energy. In that state the Gd–Gd pairs at 3.70 Å that are parallel in this order have a mean cosine of −0.50, and the Gd–Gd pairs at 3.95 Å that are opposed in this order have a mean cosine of −0.03.", "In a classical Monte Carlo (UppASD) the cooled state orders at 2.7 K, against 6.4 K in mean field. Since that state isn't the collinear order that was calculated, neither of its temperatures is given as a value.", "The remaining notes are on the crystal's structure and ground state.", "The magnetic order is undecided, since the lowest states are too close to rank with confidence.", "In r²SCAN, a gap as narrow as this crystal's is often half the real one, or less."]}, "run_times": {"this_property": ["r²SCAN single point, 22 runs (spin-polarised): from 7 s (24 atoms, 5×5×5 k-mesh) to 2.7 min (48 atoms, 45 k-points) on 16 vCPUs, summing to 9.9 min.", "UppASD, classical Heisenberg Monte Carlo temperature scan with the model's ground state (6 spins and 54 couplings per cell, supercells of some thousands of spins): 51 s on 16 vCPUs (AMD EPYC).", "Together these used 2.9 vCPU-hours."]}}